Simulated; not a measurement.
{"formula": "FeNi6Al3", "space_group": "P2_1/m", "property": "orbital make-up of the electronic states", "method": {"name": "r²SCAN, with Löwdin's projections of the states", "program": "our DFT code", "known_error": "In our tests on 61 crystals, our DFT code and VASP agreed within 0.05 eV on a centre and 1 point on a share nine times in ten, but another choice of orbitals often changes a share by 10 to 60% of itself, and typically moves a centre by 0.1 eV, or by 0.3 for an early metal's d and 0.7 for a metal's p."}, "notes": ["Our DFT code projects the states on free atoms' orbitals, made orthogonal by Löwdin's method, and our own script averages over energy, so counts and shares are approximate.", "A shell's centre is the mean energy of the middle 80% of its filled states, over all its element's atoms, and its marks are the means around their 10% and 90% points. Its count includes its share of the bonds, so a formally empty shell has one too.", "Energies are from the Fermi level, and states are counted down to −12 eV, or −17 for Al 3p. A shell may have gaps between its marks, so its centre is a mean and needn't be a level. Weight in a distant band can pull a mark far out, and the centre too.", "Densities of states are of both spins, and are converged to about 5%, except beside narrow peaks and in dips. Those at the Fermi level are averaged over about 0.1 eV, so beside a steep edge they take in its tail.", "The rest of the states lies in shells that aren't named, such as most elements' outer s, or in no orbital, as between the atoms. Most metals' empty p shells aren't projected on, so their neighbours' counts and shares take in part of that weight.", "The remaining notes are on the crystal's structure and ground state.", "r²SCAN puts the magnetic metals Cr, Fe and Co too low in energy beside many of their compounds, so one that has been made can seem unstable, most of all where that element is among its competing phases.", "r²SCAN can give a metal moments that are too large, or that the real one lacks, and can choose the wrong order."], "caution": "The crystal's structure or ground state is in some doubt; see the notes after the results.", "structure": {"cell": {"a": 6.767, "b": 4.105, "c": 8.918, "beta": 112.7}, "sites": [["Fe", "2e", 0.1275, 0.25, 0.0825], ["Ni", "2e", 0.1171, 0.25, 0.5772], ["Ni", "2e", 0.3076, 0.25, 0.3709], ["Ni", "2e", 0.5188, 0.25, 0.6763], ["Ni", "2e", 0.5151, 0.25, 0.1799], ["Ni", "2e", 0.7268, 0.25, 0.9808], ["Ni", "2e", 0.9233, 0.25, 0.7845], ["Al", "2e", 0.335, 0.25, 0.8794], ["Al", "2e", 0.7058, 0.25, 0.4831], ["Al", "2e", 0.9224, 0.25, 0.2825]], "relaxed_in": "r²SCAN", "starting_structure": "a calculated one from the Alexandria database"}, "values": {"filled_shells": {"Fe 3d": {"electrons_per_atom": 6.6, "centre_eV": -3.61, "lower_mark_eV": -5.3, "upper_mark_eV": -1.2}, "Ni 3d": {"electrons_per_atom": 8.9, "centre_eV": -2.21, "lower_mark_eV": -4.0, "upper_mark_eV": -0.8}, "Al 3p": {"electrons_per_atom": 2.5, "centre_eV": -4.36, "lower_mark_eV": -8.0, "upper_mark_eV": -1.3}}, "states_at_the_fermi_level_per_eV_per_atom": 0.59, "mean_states_per_eV_per_atom_in_ranges_from_the_fermi_level": {"−1.5 to 0 eV": 1.18, "−0.3 to 0 eV": 0.63, "0 to 0.3 eV": 0.54, "0 to 1.5 eV": 0.52}, "shares_at_the_fermi_level_percent": {"Ni 3d": 64, "Al 3p": 13, "Fe 3d": 10, "the rest": 13}, "states_at_the_fermi_level_per_eV_per_atom_of_its_element": {"Fe 3d": 0.58, "Ni 3d": 0.63, "Al 3p": 0.26}}, "ground_state": {"method": "r²SCAN", "program": "our DFT code", "energy_above_hull_meV_per_atom": 68, "magnetic_order": "ferromagnetic", "kind_of_order_is_decided_in_this_method": false}, "notes_on_the_results": {"notes": ["Within 1.5 eV of the Fermi level the density of states, per eV and atom and averaged over about 0.1 eV, is highest (1.97) at −1.45 eV. Within 1.5 eV of the Fermi level it is lowest (0.35) at +1.30 eV.", "The remaining notes are on the crystal's structure and ground state.", "The magnetic order is undecided, since the lowest states are too close to rank with confidence."]}, "run_times": {"this_property": ["Our DFT code, r²SCAN single point with density of states (20 atoms, 270 k-points, 1,408-point k-mesh for the density of states, spin-polarised): 4.3 min on 16 vCPUs (Intel Xeon)."]}}